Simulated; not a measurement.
{"film": "amorphous TiO₂", "guest": "La", "method": "Plane-wave PAW DFT in our DFT code, at Γ, in fixed periodic cells with one added atom of the guest. Many starts were proposed by a learned potential, and r²SCAN found every structure here, with a cutoff of 330 eV, coarse grids and a held total spin. Energies are single points at those structures, with a free spin and the program's search for lower electronic states, in r²SCAN, r²SCAN+rVV10 and PBEsol at 570 eV, and in HSE06 and DD-PBE0 at 510 eV. (The cutoffs are smooth, and the program's warnings quote their upper ends, 10% higher.) Another method may prefer another site, spin or path than r²SCAN's. DD-PBE0 is PBE0 with 1/ε∞ of exact exchange, here 0.18. A full shell with a wide gap was tested for a magnetic state only in r²SCAN. There is no spin–orbit coupling, and no thermal or zero-point term. A cell's highest filled and lowest empty Kohn–Sham levels are given where they lie at the guest, shifted for its images, which can put them outside the gap.", "cells": "The film is modelled by 6 periodic cells, with no surface, which were chosen from 8 for a low energy and a wide gap. First the learned potential PET-MAD-S 1.6 quenched them from the melt at a median rate of about 50 K/ps, with springs to keep hot anions from pairing. r²SCAN, in an earlier build of our DFT code, then aged each by keeping whichever of over 100 local disturbances lowered it, and r²SCAN+rVV10 relaxed it to zero stress. This record uses 3 of them.", "check_against_measurements": "We found no measured energy of solution or charge level to check these against. Ten ions' bonds in silica, two silicate glasses and As₂Se₃ were a mean of 3.7% from those in X-ray absorption, and mostly too long, which missed our mark of 3%. The measured ions have compensating charges nearby, which these lack, and six are in a glass of another composition.", "known_errors": "Cells scatter by a median 0.14 eV, and in 10 trials another seed's first search moved the stablest energy by a mean of 0.15 eV (each about 6% of a typical one), and at worst by 0.65 eV. In cells four times as large, 9 energies at charge +1 moved by a mean of 0.02 eV (about 1%), 16 at +2 by 0.10 eV (2%), and 10 at higher charges by 0.25 eV (5%), and at worst by 0.53 eV. About a tenth of charged sites have a potential that is centred away from the guest, and can be further off. VASP's r²SCAN, at the same structures, differed from 21 energies of solution by a mean of 0.04 eV (1.5%). A search twice as hard found a site over 0.1 eV lower for 16 of 81 charges, and ended that much higher for 3. Real films have rarer and deeper sites, and other defects, than a few small cells do, and their density may differ.", "film_alone": {"atoms_in_a_cell": {"O": 72, "Ti": 36}, "density_g_per_cm3": 3.83, "r²SCAN_permittivity_at_Γ_as_a_median_of_three_cells": {"static": 33.0, "optical": 5.44}, "gap_at_Γ_eV": {"r²SCAN": 3.01, "r²SCAN+rVV10": 3.01, "PBEsol": 2.63, "HSE06": 4.2, "DD-PBE0": 4.3}}, "definitions": "An energy of solution is that of moving one atom from its own crystal (fcc La, relaxed in each semilocal method on a dense mesh), or from the vacuum, to the lowest site found in a cell. Any electrons go to or from the middle of that method's gap. A real contact sets another Fermi level, and each eV higher adds the charge × 1 eV, so a negative energy needn't mean that the metal dissolves. A charge is the whole cell's, and needn't be the guest's oxidation state. Its images are corrected by Kumagai and Oba's scheme. Charges from 0 to +3 were tried. A learned potential relaxed over 100 starts in a cell, in its voids and its bonds, and at each charge r²SCAN relaxed the lowest few and some others. In cell 1 r²SCAN also started from low sites found there for Mo. In cell 2 r²SCAN also started from low sites found there for Y and In. In cell 3 r²SCAN also started from low sites found there for In. The guest replaces no atom, so a slow reaction with the film could end lower. A charge has values only if r²SCAN leaves no loose electron, hole or spin in the film in at least half of the cells, though the film's own bonds may take up or give a pair of electrons. A level under 0 or over the gap lies in a band. Two of the film's atoms count as bonded up to 0.33 Å over their covalent radii's sum, unless both are Si, Ge, B or P and they share two or more N, O or C neighbours. A bond is listed as broken or made only if their distance also changes by over 0.5 Å, and a metal's contacts with metals, Si or Ge aren't listed.", "stablest_charge_at_mid-gap": {"r²SCAN": "+3", "r²SCAN+rVV10": "+3", "PBEsol": "+3", "HSE06": "+3", "DD-PBE0": "+3"}, "its_mean_energy_of_solution_eV": {"from_its_crystal": {"r²SCAN": -9.5, "r²SCAN+rVV10": -9.77, "PBEsol": -8.9}, "from_the_free_atom": {"r²SCAN": -13.43, "r²SCAN+rVV10": -13.98, "PBEsol": -13.64, "HSE06": -13.68, "DD-PBE0": -13.39}}, "references'_moments_μB": {"the_free_atom": {"r²SCAN": 3.0, "r²SCAN+rVV10": 3.0, "PBEsol": 1.0, "HSE06": 1.0, "DD-PBE0": 1.0}}, "methods_agree_on": {"the_sign_from_its_crystal": true, "the_sign_from_the_free_atom": true}, "by_charge": {"+3": {"mean_from_its_crystal_eV": {"r²SCAN": -9.5, "r²SCAN+rVV10": -9.77, "PBEsol": -8.9}, "mean_from_the_free_atom_eV": {"r²SCAN": -13.43, "r²SCAN+rVV10": -13.98, "PBEsol": -13.64, "HSE06": -13.68, "DD-PBE0": -13.39}, "r²SCAN_lowest_sites": {"cell 1": {"from_its_crystal_eV": -8.92, "charge_correction_in_that_eV": 0.65, "film's_bonds_changed": {"broken": {"Ti–O": 4}, "made": {"Ti–O": 3}}, "neighbours_Å": "O 2.32, O 2.33, O 2.34, O 2.43, O 2.67, O 2.91, O 2.92", "guest's_Bader_charge_e": 2.26, "cell's_moment_μB": 0, "atoms_within_3.6_Å_of_the_guest_xyz": "O -0.56 -0.79 -2.11; O 0.67 -1.34 1.78; O -0.39 2.16 0.82; O 2.04 1.32 0.09; O -2.59 0.54 0.34; O -1.41 2.05 -1.52; O -1.75 -1.08 2.08; O 0.79 0.95 2.96; O 2.84 -0.55 -1.61; Ti -2.22 2.56 0.19; Ti -0.17 -0.71 3.36; Ti 1.10 3.21 0.74; Ti -1.48 0.74 -3.07"}, "cell 2": {"from_its_crystal_eV": -9.71, "charge_correction_in_that_eV": 0.37, "film's_bonds_changed": {"broken": {"Ti–O": 14}, "made": {"Ti–O": 13}}, "neighbours_Å": "O 2.38, O 2.40, O 2.40, O 2.42, O 2.60, O 2.60, O 2.60, O 2.92", "guest's_Bader_charge_e": 2.24, "cell's_moment_μB": 0, "atoms_within_3.6_Å_of_the_guest_xyz": "O -1.91 -1.17 -0.80; O 0.98 1.44 1.65; O 1.50 -1.86 0.20; O 1.68 0.73 -1.58; O 0.27 2.54 -0.47; O -1.33 1.03 -1.98; O 0.40 -1.56 -2.04; O -2.45 1.59 0.04; Ti -3.16 0.27 -1.14; O 1.81 -1.14 2.67; Ti -1.46 2.89 -1.19; Ti -1.28 -1.60 -2.80; Ti 2.32 -0.86 -2.46; Ti 2.18 2.50 -1.19; Ti 2.39 0.70 2.58; Ti 0.38 3.30 1.38"}, "cell 3": {"from_its_crystal_eV": -9.87, "charge_correction_in_that_eV": 0.58, "film's_bonds_changed": {"broken": {"Ti–O": 11}, "made": {"Ti–O": 12}}, "neighbours_Å": "O 2.40, O 2.42, O 2.47, O 2.48, O 2.48, O 2.49, O 2.68, O 3.03, O 3.08, O 3.20", "guest's_Bader_charge_e": 2.26, "cell's_moment_μB": 0, "atoms_within_3.6_Å_of_the_guest_xyz": "O 1.73 0.12 1.66; O -1.41 -0.45 1.92; O 1.41 1.79 -0.96; O 1.76 -1.62 -0.66; O -1.60 1.80 0.61; O -0.58 -1.38 -2.00; O -1.06 1.13 -2.19; O -2.96 -0.41 -0.50; O 0.39 -2.13 2.18; O 1.33 0.05 -2.91; O -1.25 -3.00 -0.28; Ti 1.25 -1.82 -2.48; Ti 0.55 1.95 -2.66; Ti -2.30 -0.20 -2.43; Ti -2.04 1.24 2.39"}}}}, "charges_with_no_value": {"0": "In r²SCAN an electron lies in the film, away from the guest, in most or all of the cells.", "+1": "In r²SCAN an electron lies in the film, away from the guest, in most or all of the cells.", "+2": "In r²SCAN an electron lies in the film, away from the guest, in most or all of the cells."}, "doubts": ["Some of these results are doubtful; see the notes after them."], "notes_on_the_results": {"doubts": ["At charge +3 in cell 2, the film ends 0.10 eV lower in r²SCAN once the guest is taken out again, and that gain isn't counted."]}, "run_times": ["the guest's starting places, by geometry alone, 3 runs: 7 to 8 s each on 4 vCPUs (AMD EPYC).", "relaxations with a learned potential, and not DFT, 24 runs (109 atoms): 6 to 29 s each on one shared H100.", "relaxations at each charge, in r²SCAN at the searches' cutoff, in our DFT code, 3 runs (109 atoms): 47 to 82 s each on one H200.", "relaxations at each charge, in r²SCAN at the searches' cutoff, in our DFT code, 4 runs (109 atoms): 2 to 208 s each on 4 vCPUs (AMD EPYC 9755, Intel Xeon).", "single points in r²SCAN, then r²SCAN+rVV10, then PBEsol, with the search for lower states, in our DFT code, 6 runs (108 to 109 atoms): 77 to 348 s each on 8 vCPUs (AMD EPYC, AMD EPYC 9755, Intel Xeon).", "single points in HSE06, then DD-PBE0, with the search for lower states, in our DFT code, 3 runs (108 atoms): 14 to 15 s each on one H200.", "relaxations of the film with the guest taken out, in r²SCAN at the searches' cutoff, in our DFT code, 4 runs (108 atoms): 86 to 442 s each on 4 vCPUs (AMD EPYC 9755, Intel Xeon).", "single points in HSE06, then DD-PBE0, with the search for lower states, in our DFT code, 2 runs (109 atoms): 356 to 735 s each on 16 vCPUs (Intel Xeon, Intel Xeon Platinum 8488C).", "single points in r²SCAN, with the search for lower states, in our DFT code, 3 runs (108 atoms): 79 to 192 s each on 8 vCPUs (AMD EPYC 9755).", "single points in HSE06, then DD-PBE0, with the search for lower states, in our DFT code (109 atoms): 16 s on one H100.", "the free atom in r²SCAN, in our DFT code (1 atoms): 119 s on 8 vCPUs (AMD EPYC).", "the free atom in r²SCAN+rVV10, in our DFT code (1 atoms): 150 s on 8 vCPUs (AMD EPYC).", "the free atom in PBEsol, in our DFT code (1 atoms): 238 s on 8 vCPUs (AMD EPYC).", "the free atom in HSE06, in our DFT code (1 atoms): 66 s on 8 vCPUs (AMD EPYC).", "the free atom in DD-PBE0, in our DFT code (1 atoms): 136 s on 8 vCPUs (AMD EPYC).", "the guest's own crystal, relaxed in r²SCAN, in our DFT code (1 atoms): 37 s on 8 vCPUs (AMD EPYC).", "the guest's own crystal, relaxed in r²SCAN+rVV10, in our DFT code (1 atoms): 22 s on 8 vCPUs (AMD EPYC).", "the guest's own crystal, relaxed in PBEsol, in our DFT code (1 atoms): 11 s on 8 vCPUs (AMD EPYC)."]}